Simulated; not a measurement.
{"formula": "TiNb3Ga2C2", "space_group": "P3m1", "property": "relaxed structure and formation energy", "method": {"name": "r²SCAN", "program": "dft", "known_error": "On alloys and other crystals with few anions or none in our tests, it missed measured formation enthalpies by 0.05 eV per atom and volumes by 1.5% on average. Its competing phases and elements may have used any of our builds. Put on one zero, their energies agreed within 0.13 meV per atom in nine of ten, but about one magnetic run in fifty ended in another state."}, "notes": ["A learned potential took the relaxation's first steps, and DFT finished it. No distortion of lower symmetry was looked for, except any that an order of spins or orbitals brings, so the crystal may be unstable against one.", "The hull is built from a list of measured and predicted phases of these elements, in the same method. Most of those were relaxed by a learned potential and then loosely by DFT, which in a few left the potential's cell as it was.", "In our tests the cohesive energies of 22 transition metals missed by 0.4 eV per atom on average, and a compound carries its elements' errors in proportion.", "The states at the Fermi level are averaged over about 0.1 eV.", "A label such as Nb1 counts that element's sites, in the structure's order.", "The formation energy is relative to ω-Ti (lower in r²SCAN than its usual form), bcc Nb, α-Ga and graphite.", "Our list of phases has no other structure of this formula, so none was compared."], "values": {"formation_energy_eV_per_atom": -0.682, "energy_above_hull_meV_per_atom": 0, "cohesive_energy_eV_per_atom": 6.29, "band_gap_eV": 0.0, "states_at_fermi_level_per_eV_per_atom": 0.36, "unenhanced_sommerfeld_coefficient_mJ_per_K2_per_mol_of_atoms": 0.85, "density_g_per_cm3": 7.16, "volume_Å3_per_atom": 14.21, "magnetic_order": "none", "dimensions_of_bonding": 3, "is_polar": true, "nearest_neighbours_Å": {"Ti–C": 2.11, "Nb–C": 2.18, "Ti–Ga": 2.8, "Nb–Ga": 2.83}, "neighbours": {"Ti": "3 C at 2.11 Å, 3 Ga at 2.80 Å, 3 Nb at 2.99 Å and 6 Ti at 3.11 Å", "Nb1 and Nb2": "3 C at 2.18 Å, 3 Ga at 2.83 Å and 9 Nb at 3.05 to 3.11 Å", "Nb3": "3 C at 2.20 Å, 3 Ga at 2.83 Å, 3 Ti at 2.99 Å and 6 Nb at 3.11 Å", "Ga1": "6 Nb at 2.83 Å and 6 Ga at 3.11 Å [anticuboctahedron]", "Ga2": "3 Ti at 2.80 Å, 3 Nb at 2.83 Å and 6 Ga at 3.11 Å [anticuboctahedron]", "C1": "6 Nb at 2.18 Å [CNb₆ octahedron]", "C2": "3 Ti at 2.11 Å and 3 Nb at 2.20 Å [CTi₃Nb₃ octahedron, angles 88 to 95°]"}, "lowest_mixture_of_other_formulas": [{"formula": "Nb2GaC", "space_group": "P6_3/mmc", "share_of_atoms": 0.5, "formation_energy_eV_per_atom": -0.604, "structure_is_from": "the Materials Project"}, {"formula": "TiNbGaC", "space_group": "P-6m2", "share_of_atoms": 0.5, "formation_energy_eV_per_atom": -0.76, "structure_is_from": "OQMD"}], "energy_above_that_mixture_meV_per_atom": 0}, "structure": {"cell": {"a": 3.109, "c": 13.576}, "sites": [["Ti", "1a", 0, 0, 0], ["Nb", "1a", 0, 0, 0.32], ["Nb", "1b", "1/3", "2/3", 0.5017], ["Nb", "1b", "1/3", "2/3", 0.8242], ["Ga", "1a", 0, 0, 0.6628], ["Ga", "1b", "1/3", "2/3", 0.1586], ["C", "1c", "2/3", "1/3", 0.4107], ["C", "1c", "2/3", "1/3", 0.918]], "relaxed_in": "r²SCAN", "before_relaxation": {"source": "a calculated one from the Open Quantum Materials Database", "space_group": "P3m1", "cell": {"a": 3.125, "c": 13.64}, "sites": [["Ti", "1a", 0, 0, 0], ["Nb", "1a", 0, 0, 0.3214], ["Nb", "1b", "1/3", "2/3", 0.5023], ["Nb", "1b", "1/3", "2/3", 0.8252], ["Ga", "1a", 0, 0, 0.6638], ["Ga", "1b", "1/3", "2/3", 0.1586], ["C", "1c", "2/3", "1/3", 0.4117], ["C", "1c", "2/3", "1/3", 0.9182]]}}, "notes_on_the_results": {"notes": ["Through its 3 C, Ti shares edges with 3 Nb, and corners with 6 Ti (Ti–C–Ti 95°) and 3 Nb. Through their 3 C, Nb1 and Nb2 each share edges with 3 Nb, and corners with 9 Nb (Nb–C–Nb 91 to 180°). Through its 3 C, Nb3 shares edges with 3 Ti, and corners with 3 Ti and 6 Nb (Nb–C–Nb 90°). That count leaves out Ga.", "The relaxed crystal is itself among the listed phases, one from OQMD.", "No lower state came from starting with parallel or opposed spins."]}, "run_times": {"relaxation_and_ground_state": ["The learned potential PET-MAD, first guess at the structure, which DFT may not use (8 atoms): 9 s on 4 vCPUs (AMD EPYC).", "r²SCAN single point, 7 runs: from 9 s (8 atoms, 288 k-points, light settings) to 28 s (16 atoms, 144 k-points, spin-polarised, light settings) on 4 vCPUs (AMD EPYC), summing to 1.9 min.", "r²SCAN single point, 2 runs (16 atoms, 144 k-points, spin-polarised, light settings): 15 to 21 s each on 16 vCPUs (AMD EPYC).", "r²SCAN relaxation, 2 runs (8 atoms): 10 s (432 k-points, 4 steps) and 13 s (972 k-points, 3 steps) on 16 vCPUs (AMD EPYC).", "r²SCAN single point with band energies (8 atoms, 441 k-points, bands at 192 k-points): 27 s on 4 vCPUs (AMD EPYC).", "Together these used 26 vCPU-minutes."]}}